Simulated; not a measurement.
{"formula": "V3WFe2", "space_group": "P4/mmm", "property": "electric field gradients and quadrupole couplings", "method": {"name": "r²SCAN", "program": "dft", "known_error": "In our tests on 74 crystals, none a known magnet or with a U, 83 quadrupole couplings lay typically 10% from the measured ones, but small ones can be far off, and in four salts with nearly degenerate d orbitals Fe's Mössbauer splittings were mostly 1.6 to 3 times too large."}, "notes": ["The gradients are for atoms at rest. Vzz is the tensor's principal value of largest size. A coupling is the size of eQVzz/h, for the isotope's tabulated quadrupole moment Q (Stone, IAEA, INDC(NDS)-0833, 2021). A site's number counts its element's sites in the structure's order.", "Spin–orbit coupling is left out, which can move the gradients at and beside W. In our tests it moved some heavy elements' by next to nothing, and Bi's in Bi₂Se₃ by over half.", "We haven't compared a gradient at W with measurement, so the known error doesn't cover it.", "The gradients are those of the magnetic state, whose order, uneven filling of the orbitals or slight distortion can give a site a gradient or an asymmetry that the structure's symmetry forbids. Where it makes a site's atoms differ, the largest is given. An NQR line leaves out the hyperfine field of that order, which would split it.", "The remaining notes are on the crystal's structure and ground state.", "r²SCAN puts the magnetic metals Cr, Fe and Co too low in energy beside many of their compounds, so one that has been made can seem unstable, most of all where that element is among its competing phases.", "r²SCAN can give a metal moments that are too large, or that the real one lacks, and can choose the wrong order."], "caution": "Some of these results are doubtful; see the notes after them.", "structure": {"cell": {"a": 3.005, "c": 8.868}, "sites": [["V", "1a", 0, 0, 0], ["V", "2g", 0, 0, 0.3278], ["W", "1d", 0.5, 0.5, 0.5], ["Fe", "2h", 0.5, 0.5, 0.163]], "relaxed_in": "r²SCAN", "starting_structure": "a calculated one from the Alexandria database"}, "values": {"sites": {"V1": {"Vzz_1e21_V_per_m2": -0.22, "asymmetry": 0.0, "Vzz_axis": "along c", "isotope": "51V", "quadrupole_coupling_size_MHz": 0.279, "highest_NQR_line_MHz": 0.06}, "V2": {"Vzz_1e21_V_per_m2": 0.72, "asymmetry": 0.0, "Vzz_axis": "along c", "isotope": "51V", "quadrupole_coupling_size_MHz": 0.9, "highest_NQR_line_MHz": 0.193}, "W": {"Vzz_1e21_V_per_m2": 16.0, "asymmetry": 0.0}, "Fe": {"Vzz_1e21_V_per_m2": -1.69, "asymmetry": 0.0}}}, "ground_state": {"method": "r²SCAN", "program": "dft", "energy_above_hull_meV_per_atom": 62, "magnetic_order": "ferrimagnetic"}, "notes_on_the_results": {"notes": ["By Löwdin's projections, V1's d orbitals hold 3.94 electrons, and dxy + dx²−y² − (dxz + dyz)/2 − dz² is −0.04, with z along the axis of Vzz; V2's d orbitals hold 3.97 electrons, and dxy + dx²−y² − (dxz + dyz)/2 − dz² is +0.02, with z along the axis of Vzz. These counts move charge from anions to cations, so they compare only between sites with like neighbours, and to about 0.03 electron. A positive imbalance makes Vzz more positive, but uneven p orbitals, which aren't counted, often outweigh it.", "At W and Fe, a coarser mesh of k-points may change the gradient by up to a quarter, or by 0.04 × 10²¹ V/m² where it is small."]}, "run_times": {"this_property": ["r²SCAN single point with electric field gradients, 2 runs (6 atoms, spin-polarised): 48 s (2,250 k-points) and 50 s (4,800 k-points) on 16 vCPUs (Intel Xeon).", "r²SCAN single point (6 atoms, 1,024 k-points, spin-polarised): 65 s on 4 vCPUs (Intel Xeon).", "Together these used 30 vCPU-minutes."]}}